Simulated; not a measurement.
{"material": "amorphous SiO₂/largely crystalline HfO₂ with an oxide layer of 50% Tb and 50% Ti", "family": "dipole layers between amorphous silica and largely crystalline hafnia", "design": {"dopant": "Tb", "codopant": "Ti", "share": 50}, "added_cations_1e14_per_cm2": {"Tb": 3.63, "Ti": 3.63}, "method": "Learned potentials made this structure. NEP89 quenched the two films, and PET-MAD relaxed them, and then, with every mass set to 25 u, melted the middle of the stack at 5000 K, held it at 3200 K for 4.5 ps, cooled it to 1400 K in 9 ps and then to 100 K, and relaxed it. r²SCAN in our DFT code at 500 eV (PAW, Γ point, dipole correction) then relaxed it for up to 12 steps, towards 0.12 eV/Å. Atoms tagged 0 stayed where the potentials put them, and those tagged 2 moved as one body. The undoped stacks' and crystalline oxides' values were calculated beforehand in our DFT code, with the same PAW files. A threshold shift is the vacuum step of a blank, which is the same stack with a layer of HfO₂, less this stack's. The learned potential is poor for open 4f shells, so it melted Y in place of Tb, and only the DFT relaxation tells the two apart. There Tb is trivalent, with its 4f electrons held in the core, so their levels are left out of the gap.", "check_against_measurements": "This method missed its check: for six elements, differences between mean shifts were 0.32 V off, where 0.25 was allowed and predicting no change gives 0.44. That supports a large change's direction, and not its size. The other quantities are unchecked. No measured shift was compared for Tb. Measured with Ti alone, in other stacks: about +0.25 V for 1 nm of its oxide (Maeng et al., Applied Physics Letters 96, 082905, 2010).", "limits": "There is no silicon channel, gate metal or fixed charge, and the layer was put at the interface by hand. The potentials have no explicit long-range electrostatics. PET-MAD's energies favour large dipoles more than r²SCAN's do, so it probably exaggerates differences between layers. The slab's free faces can set its gap. The melt's height is fixed by an assumed volume for each oxide, which the added thickness mostly repeats.", "note": "This is one small glass. Its step scatters from glass to glass by 0.6 to 1.2 V, depending on the layer, so only the mean of many is a prediction. A state's shares are as our DFT code divides it among the atoms, and another division would give other shares.", "caution": "Some of these results are doubtful; see the notes after them.", "zero_of_the_shifts": "The blank only adds HfO₂ to HfO₂, which should shift nothing, yet its vacuum step lies 0.26 ± 0.05 V from that of the stack with no layer, for an unknown cause. So the zero of these shifts is unsure by about that much, and those from the blank were mostly more negative than the measured ones. This layer's mean shift is negative from the blank and positive from the stack with no layer, so the calculation doesn't show which way it moves a threshold.", "threshold_shift_of_all_cells_V": {"mean": -0.234, "standard_error": 0.068, "cells": 128, "mean_from_the_stack_with_no_layer": 0.031}, "r2SCAN": {"vacuum_step_hafnia_less_silica_eV": -1.518, "slab_gap_eV": 3.214, "highest_filled_state_shares": {"Si": 0.02, "O": 0.93, "Hf": 0.01, "Ti": 0.03, "Tb": 0.01}, "lowest_empty_state_shares": {"Si": 0.0, "O": 0.2, "Hf": 0.04, "Ti": 0.76, "Tb": 0.0}, "threshold_shift_V": 0.897, "largest_force_left_eV_per_angstrom": 0.116, "dopants": {"Tb": {"effective_coordination_number": 5.96, "oxygen_bond_angstrom": 2.284, "share_of_its_oxygens_on_Si": 0.24, "share_of_its_oxygens_on_Hf": 0.84}, "Ti": {"effective_coordination_number": 3.96, "oxygen_bond_angstrom": 1.862, "share_of_its_oxygens_on_Si": 0.12, "share_of_its_oxygens_on_Hf": 0.76}}, "Si_O_Si_bridges": 43, "oxygens_on_one_Si": 10, "O_O_bonds": 0}, "structure_from_the_learned_potentials": {"cell_angstrom": [10.5, 10.5, 29.0], "elements": "Si O O Si Si O O O O Si O O O Si O Si O Si O O O O Si O Si Si Si Si O O Si O O O Si Si Si Si O O O O Si O O O Si O O O O O O O O Si O O O O O O O O O Si O Si O Si O Si O O O Hf O O Hf O Hf Hf Hf O O Hf Hf O Hf O O O Hf O Hf O O O O O Hf Hf O O Hf O Hf O O O O O O Hf Hf O O Hf O O O O O Hf O Hf O O O Hf O Hf O O O Hf Hf O O Hf O O O O Ti O O Ti Ti Tb Tb O O O Tb O O O O Ti O O Tb O O O", "tags": "0111101011101010110111000111001100110100100001010011111111011110001000012122112121212112222112111121222122111121111221221211222222122112121121211111111111111111111111", "positions_angstrom": [[6.169, 8.598, 8.387], [9.294, 0.591, 9.906], [7.874, 8.647, 15.41], [10.001, 9.96, 10.847], [6.964, 1.888, 13.197], [3.147, 6.063, 6.628], [3.615, 5.932, 10.715], [7.966, 6.501, 5.884], [5.603, 8.098, 9.839], [1.078, 5.246, 15.101], [0.911, 0.63, 15.287], [3.481, 0.656, 8.047], [7.946, 2.265, 11.924], [1.668, 5.991, 7.318], [7.573, 0.768, 14.188], [1.436, 3.488, 6.019], [3.605, 9.942, 11.916], [3.971, 0.822, 12.732], [7.749, 8.847, 8.578], [9.308, 4.562, 12.007], [5.004, 1.326, 10.032], [2.032, 7.854, 11.22], [9.06, 3.06, 6.364], [9.16, 4.525, 7.009], [2.323, 1.757, 8.235], [0.518, 4.384, 12.106], [4.691, 5.226, 11.684], [2.144, 6.475, 10.401], [2.502, 4.258, 5.006], [5.231, 5.897, 5.228], [8.778, 7.833, 9.303], [10.063, 5.716, 15.322], [0.892, 1.212, 8.757], [1.892, 6.64, 8.798], [6.514, 7.567, 11.106], [9.22, 3.016, 11.306], [6.396, 6.218, 6.372], [2.109, 9.29, 11.943], [6.425, 4.864, 7.309], [9.197, 1.808, 7.398], [1.467, 4.056, 16.168], [5.918, 7.503, 7.227], [6.14, 3.351, 6.732], [2.119, 2.193, 6.683], [5.834, 2.175, 7.802], [2.94, 2.819, 9.34], [3.899, 4.96, 5.655], [1.682, 9.19, 13.514], [10.445, 3.09, 5.424], [4.702, 3.563, 5.983], [1.056, 10.262, 11.19], [3.239, 2.015, 11.885], [1.115, 5.345, 10.975], [0.304, 2.783, 11.768], [6.031, 6.124, 11.654], [4.014, 2.524, 10.552], [4.933, 3.79, 10.953], [9.34, 3.066, 9.682], [7.493, 2.953, 5.849], [4.368, 5.093, 13.25], [7.971, 7.16, 10.517], [10.034, 8.607, 9.931], [3.364, 0.565, 14.22], [9.209, 6.753, 8.216], [0.376, 6.528, 6.397], [5.028, 0.92, 8.466], [9.16, 9.873, 12.212], [9.854, 1.72, 8.88], [5.696, 10.062, 7.966], [9.309, 6.097, 6.767], [1.32, 4.409, 7.378], [2.085, 10.17, 14.759], [7.317, 10.144, 22.177], [9.115, 3.523, 20.36], [2.063, 2.408, 23.942], [5.568, 3.78, 22.467], [5.287, 0.738, 16.725], [6.797, 6.034, 15.223], [3.819, 6.363, 23.57], [2.077, 6.225, 20.187], [2.067, 3.778, 22.469], [3.659, 7.596, 19.857], [9.066, 9.03, 22.47], [5.452, 1.031, 19.606], [5.57, 5.218, 23.993], [7.341, 2.106, 19.859], [7.198, 7.317, 19.845], [7.316, 7.618, 21.985], [0.319, 6.365, 23.57], [0.314, 7.617, 21.985], [9.067, 7.66, 23.943], [3.946, 3.44, 18.298], [3.533, 7.378, 16.316], [5.569, 10.468, 23.992], [0.339, 2.084, 19.888], [2.063, 3.475, 20.316], [9.08, 0.941, 20.206], [4.635, 5.596, 16.656], [2.064, 7.658, 23.945], [5.431, 8.274, 16.604], [2.066, 9.029, 22.471], [7.319, 6.365, 23.569], [3.812, 7.617, 21.986], [8.979, 8.698, 20.361], [0.317, 1.116, 23.567], [0.317, 10.143, 22.179], [5.719, 9.948, 18.239], [7.563, 0.718, 18.143], [0.111, 8.679, 18.351], [5.88, 3.355, 16.615], [0.313, 2.366, 21.983], [8.924, 6.139, 20.216], [0.032, 0.826, 18.089], [0.538, 2.224, 16.504], [5.786, 4.607, 18.319], [9.067, 10.468, 23.993], [3.81, 2.366, 21.984], [5.228, 4.521, 14.961], [0.319, 4.894, 22.18], [2.068, 10.467, 23.994], [9.313, 2.695, 15.834], [5.564, 2.41, 23.938], [2.123, 0.987, 19.857], [0.35, 7.32, 19.885], [2.07, 5.217, 23.994], [3.818, 1.116, 23.568], [9.064, 2.41, 23.939], [3.817, 4.893, 22.18], [5.565, 7.659, 23.941], [9.067, 3.78, 22.467], [3.87, 3.055, 15.106], [7.318, 1.116, 23.566], [3.816, 10.142, 22.18], [7.588, 3.497, 18.423], [2.589, 9.211, 15.993], [5.566, 9.03, 22.469], [3.731, 2.181, 19.93], [7.313, 2.369, 21.982], [0.175, 3.371, 18.36], [9.095, 9.957, 18.781], [9.068, 5.218, 23.993], [5.33, 6.277, 19.512], [7.318, 4.895, 22.177], [2.248, 6.36, 15.221], [9.083, 4.852, 18.894], [5.518, 1.288, 12.76], [8.736, 7.408, 13.256], [7.06, 7.484, 16.416], [4.134, 2.206, 16.624], [7.426, 1.835, 16.155], [1.982, 4.819, 18.431], [1.96, 8.759, 20.314], [5.694, 8.731, 20.295], [2.56, 1.519, 17.229], [8.49, 5.438, 13.979], [3.907, 9.244, 18.575], [7.442, 8.63, 18.23], [5.674, 3.54, 20.252], [0.036, 5.881, 18.398], [8.056, 8.986, 13.4], [2.743, 7.028, 18.014], [7.486, 5.995, 18.085], [1.908, 9.977, 18.143], [6.805, 3.327, 14.045], [6.58, 8.654, 12.309], [1.101, 4.649, 13.552]]}, "structure_after_r2SCAN": {"cell_angstrom": [10.5, 10.5, 29.0], "elements": "Si O O Si Si O O O O Si O O O Si O Si O Si O O O O Si O Si Si Si Si O O Si O O O Si Si Si Si O O O O Si O O O Si O O O O O O O O Si O O O O O O O O O Si O Si O Si O Si O O O Hf O O Hf O Hf Hf Hf O O Hf Hf O Hf O O O Hf O Hf O O O O O Hf Hf O O Hf O Hf O O O O O O Hf Hf O O Hf O O O O O Hf O Hf O O O Hf O Hf O O O Hf Hf O O Hf O O O O Ti O O Ti Ti Tb Tb O O O Tb O O O O Ti O O Tb O O O", "tags": "0111101011101010110111000111001100110100100001010011111111011110001000012122112121212112222112111121222122111121111221221211222222122112121121211111111111111111111111", "positions_angstrom": [[6.169, 8.598, 8.387], [9.308, 0.603, 9.942], [7.925, 8.474, 15.348], [10.029, 9.924, 10.814], [6.923, 1.818, 13.178], [3.147, 6.063, 6.628], [3.629, 5.888, 10.612], [7.966, 6.501, 5.884], [5.635, 8.094, 9.846], [1.185, 5.276, 15.025], [0.775, 0.68, 15.14], [3.481, 0.656, 8.047], [7.917, 2.188, 11.912], [1.668, 5.991, 7.318], [7.58, 0.809, 14.238], [1.436, 3.488, 6.019], [3.593, 9.846, 11.917], [3.939, 0.742, 12.71], [7.749, 8.847, 8.578], [9.293, 4.484, 11.996], [5.002, 1.283, 10.037], [1.996, 7.762, 11.244], [9.06, 3.06, 6.364], [9.16, 4.525, 7.009], [2.323, 1.757, 8.235], [0.495, 4.302, 12.056], [4.708, 5.192, 11.576], [2.139, 6.413, 10.383], [2.502, 4.258, 5.006], [5.231, 5.897, 5.228], [8.8, 7.851, 9.276], [10.25, 5.884, 15.354], [0.892, 1.212, 8.757], [1.892, 6.64, 8.798], [6.554, 7.494, 11.074], [9.181, 2.95, 11.289], [6.396, 6.218, 6.372], [2.084, 9.224, 11.903], [6.425, 4.864, 7.309], [9.197, 1.808, 7.398], [1.458, 4.042, 16.085], [5.918, 7.503, 7.227], [6.14, 3.351, 6.732], [2.119, 2.193, 6.683], [5.834, 2.175, 7.802], [2.943, 2.811, 9.338], [3.899, 4.96, 5.655], [1.568, 9.167, 13.446], [10.445, 3.09, 5.424], [4.702, 3.563, 5.983], [1.092, 10.229, 11.118], [3.226, 1.946, 11.865], [1.14, 5.246, 10.943], [0.274, 2.697, 11.74], [6.08, 6.012, 11.482], [4.005, 2.473, 10.544], [4.933, 3.721, 10.937], [9.309, 3.06, 9.668], [7.493, 2.953, 5.849], [4.353, 5.143, 13.139], [8.038, 7.18, 10.513], [10.081, 8.633, 9.823], [3.259, 0.541, 14.176], [9.209, 6.753, 8.216], [0.376, 6.528, 6.397], [5.028, 0.92, 8.466], [9.213, 9.691, 12.18], [9.854, 1.72, 8.88], [5.696, 10.062, 7.966], [9.309, 6.097, 6.767], [1.32, 4.409, 7.378], [1.941, 10.176, 14.661], [7.088, 10.096, 22.029], [8.9, 3.476, 20.218], [1.834, 2.361, 23.795], [5.338, 3.732, 22.32], [5.11, 0.757, 16.535], [6.857, 5.9, 15.129], [3.59, 6.316, 23.422], [1.842, 6.212, 20.092], [1.838, 3.731, 22.322], [3.448, 7.526, 19.709], [8.837, 8.982, 22.322], [5.177, 0.98, 19.385], [5.341, 5.17, 23.846], [7.097, 2.061, 19.716], [6.968, 7.322, 19.726], [7.086, 7.57, 21.838], [0.09, 6.317, 23.422], [0.085, 7.569, 21.838], [8.838, 7.612, 23.795], [3.759, 3.472, 18.158], [3.476, 7.463, 16.283], [5.34, 10.42, 23.845], [0.113, 2.049, 19.734], [1.84, 3.438, 20.18], [8.865, 0.902, 20.045], [4.698, 5.697, 16.562], [1.835, 7.61, 23.797], [5.368, 8.332, 16.301], [1.837, 8.981, 22.324], [7.09, 6.317, 23.422], [3.583, 7.569, 21.839], [8.752, 8.674, 20.208], [0.088, 1.068, 23.42], [0.088, 10.095, 22.032], [5.521, 9.932, 17.98], [7.337, 0.693, 18.008], [-0.087, 8.664, 18.23], [5.699, 3.351, 16.506], [0.084, 2.319, 21.836], [8.677, 6.111, 20.142], [-0.213, 0.819, 17.869], [0.391, 2.279, 16.347], [5.59, 4.61, 18.184], [8.838, 10.42, 23.846], [3.581, 2.319, 21.836], [5.17, 4.554, 14.839], [0.09, 4.846, 22.033], [1.839, 10.419, 23.846], [9.227, 3.01, 15.592], [5.335, 2.362, 23.791], [1.893, 0.964, 19.709], [0.136, 7.306, 19.757], [1.841, 5.169, 23.847], [3.588, 1.068, 23.42], [8.835, 2.362, 23.791], [3.588, 4.845, 22.032], [5.336, 7.612, 23.794], [8.838, 3.733, 22.32], [3.757, 3.11, 14.95], [7.089, 1.068, 23.418], [3.587, 10.095, 22.032], [7.388, 3.465, 18.298], [2.387, 9.204, 15.904], [5.337, 8.983, 22.321], [3.51, 2.171, 19.767], [7.083, 2.321, 21.835], [-0.015, 3.324, 18.198], [8.88, 9.929, 18.618], [8.839, 5.17, 23.846], [5.149, 6.234, 19.426], [7.089, 4.848, 22.03], [2.436, 6.301, 15.063], [8.846, 4.861, 18.817], [5.497, 1.161, 12.761], [8.81, 7.099, 13.22], [6.945, 7.39, 16.284], [3.962, 2.232, 16.458], [7.35, 1.95, 16.086], [1.773, 4.775, 18.33], [1.788, 8.745, 20.131], [5.444, 8.701, 20.154], [2.386, 1.55, 17.128], [8.678, 5.102, 14.174], [3.747, 9.03, 18.234], [7.219, 8.612, 18.088], [5.446, 3.46, 20.122], [-0.194, 5.856, 18.329], [8.181, 8.666, 13.354], [2.623, 6.848, 17.888], [7.32, 5.985, 17.982], [1.712, 9.967, 18.011], [6.7, 3.271, 13.993], [6.618, 8.479, 12.364], [1.025, 4.58, 13.527]]}, "notes_on_the_results": {"known_limit": "Where our DFT code holds a lanthanide's 4f shell in the core, it uses pslibrary's PAW files with an added f projector. That projector was set by agreement with VASP, so a repeat in VASP isn't wholly independent. "}, "run_times": ["melt and quench of 2 cells with the learned potential PET-MAD, 64 runs (166 atoms): 2,041 to 7,983 s each on 4 vCPUs (AMD EPYC, Intel Xeon).", "r²SCAN relaxation in our DFT code, 128 runs (166 atoms): 125 to 1,268 s each on 16 vCPUs (AMD EPYC, Intel Xeon).", "HSE06 single point in our DFT code, 4 runs (166 atoms): 578 to 921 s each on 16 vCPUs (AMD EPYC, Intel Xeon)."]}